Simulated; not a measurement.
{"material": "amorphous Ge₃₁As₂₂S₂₆Se₂₁", "nominal_atomic_percent": {"As": 22.0, "Ge": 31.0, "S": 26.0, "Se": 21.0}, "how_its_cells_were_made": "A learned potential (a NEP) cooled 6 melts of about 100 atoms (starting temperature 1200 K) at 0.7 K/ps, under 0.3 GPa, and another, PET-MAD, annealed them. VASP, in r²SCAN+rVV10 without spin, then relaxed each glass's atoms and volume at 0 K. The melts were cooled under a load, which was chosen to bring six trial glasses near their measured densities. So fast a quench leaves more disorder than a real glass has, and the composition may really crystallise or unmix.", "cell": "Number 2 of 6. One cell's values scatter about the glass's.", "atoms_in_the_cell": {"As": 22, "Ge": 31, "S": 26, "Se": 21}, "structure": {"method": "A learned potential's quench, last relaxed in r²SCAN+rVV10 by our DFT code.", "cubic_cell_side_angstrom": 13.705, "positions_angstrom": {"As": [[1.41, 9.69, 11.37], [12.16, 1.53, 4.54], [13.44, 12.18, 3.86], [0.63, 5.27, 0.68], [0.42, 0.75, 3.19], [11.52, 12.91, 5.22], [1.78, 11.46, 1.32], [13.05, 13.05, 7.23], [1.87, 0.73, 5.27], [3.08, 9.42, 0.63], [7.15, 0.86, 1.79], [13.66, 1.68, 6.58], [8.55, 2.14, 0.13], [0.5, 11.44, 12.89], [2.67, 12.98, 10.42], [0.7, 0.03, 11.8], [13.6, 10.12, 2.25], [8.29, 12.77, 7.31], [12.22, 10.44, 0.18], [1.21, 12.09, 5.88], [12.4, 7.6, 7.1], [9.82, 3.54, 1.85]], "Ge": [[7.68, 7.14, 9.17], [9.75, 6.99, 2.63], [10.33, 12.19, 0.25], [5.71, 7.29, 12.51], [11.02, 9.64, 9.97], [12.5, 4.8, 11.57], [10.6, 13.32, 10.61], [1.67, 8.12, 5.82], [9.82, 2.78, 9.72], [2.04, 2.53, 10.24], [8.29, 13.34, 9.73], [7.85, 10.42, 7.9], [5.33, 2.54, 5.21], [3.87, 9.0, 2.99], [7.63, 12.63, 13.49], [3.4, 2.14, 0.03], [13.24, 8.24, 10.22], [1.33, 5.96, 9.21], [11.02, 6.37, 5.39], [9.52, 4.68, 8.13], [8.79, 13.33, 3.14], [2.96, 4.66, 0.02], [8.1, 2.57, 3.31], [5.5, 1.4, 12.7], [3.1, 3.8, 3.01], [6.01, 13.55, 6.73], [9.48, 6.39, 11.87], [4.53, 10.17, 6.37], [4.75, 4.66, 9.95], [7.44, 9.9, 2.28], [7.15, 9.91, 10.23]], "S": [[2.08, 0.7, 8.76], [3.18, 8.64, 7.34], [7.87, 1.79, 10.2], [2.47, 7.43, 3.89], [2.76, 4.14, 8.63], [1.56, 0.78, 0.02], [10.05, 6.52, 9.39], [10.81, 13.36, 2.18], [13.5, 3.54, 13.09], [11.38, 1.27, 9.25], [8.76, 5.47, 1.3], [6.67, 4.0, 4.2], [3.65, 1.79, 2.26], [13.42, 9.26, 5.89], [6.35, 10.87, 0.62], [3.44, 3.77, 5.19], [3.88, 10.82, 4.32], [1.33, 8.12, 0.58], [11.99, 11.64, 10.37], [8.92, 1.12, 4.85], [7.21, 5.92, 11.17], [11.01, 0.29, 12.68], [3.68, 5.86, 11.91], [5.24, 8.89, 10.76], [4.16, 5.36, 1.8], [10.84, 4.3, 6.35]], "Se": [[5.34, 0.27, 4.47], [13.12, 4.35, 9.37], [0.76, 4.11, 2.84], [11.98, 6.38, 3.18], [9.44, 8.94, 1.31], [10.26, 3.86, 11.85], [6.11, 8.04, 2.94], [7.33, 5.28, 7.56], [6.54, 3.44, 13.62], [1.56, 11.11, 9.43], [4.42, 12.07, 7.77], [6.58, 12.22, 10.99], [9.12, 9.42, 11.51], [5.88, 2.11, 7.45], [8.15, 11.25, 4.13], [12.51, 7.06, 12.27], [0.63, 6.09, 6.67], [8.83, 7.1, 4.8], [4.62, 2.24, 10.54], [10.15, 9.78, 7.69], [6.63, 9.07, 6.37]]}}, "density": {"method": "The volume that VASP's r²SCAN+rVV10 gave after the learned potential's quench.", "known_error": "It was about 4% under the measured density in 32 chalcogenide glasses and films.", "g_per_cm3": 4.12}, "thermal_conductivity": {"method": "Calculated by the harmonic theory of Allen and Feldman, in r²SCAN+rVV10 without spin, by our plane-wave PAW DFT code. That relaxed the cell's atoms again at its volume, to 0.003 eV/Å, and found its force constants by perturbation theory, at 300 eV and Γ. They were interpolated to 4×4×4 wavevectors, with the long-ranged forces of the Born charges. A mode's diffusivity sums its couplings to the others by the heat flux, and we gave that sum's delta function a Gaussian's standard deviation of 0.51 meV, which is four spacings of the lower half of the modes. The modes have Bose–Einstein statistics, and the structure is frozen at every temperature. Anharmonicity, the long free paths of sound waves, any electrons' heat and a film's interfaces are left out.", "known_error": "It usually reads low, and it failed its check on changes. For about 35 chalcogenide glasses and films at room temperature, it gave a median of about 0.75 of the measured value, and 0.6 to 1.15 for eight in ten. Most bulk selenides read about 0.7, as did Ge₂Sb₂Te₅, the best-measured film, while one laboratory's films and two Te-rich glasses mostly read high. It followed the changes among bulk Ge–Ga–Se glasses, but among like tellurides it did worse than assuming none. Other temperatures are unchecked, and many such glasses soften or crystallise below 600 K.", "at_300_k_w_per_m_k": 0.192, "along_x_y_and_z_at_300_k_w_per_m_k": [0.186, 0.206, 0.186], "by_temperature_w_per_m_k": {"100 K": 0.168, "150 K": 0.182, "200 K": 0.188, "250 K": 0.191, "300 K": 0.192, "400 K": 0.194, "500 K": 0.195, "600 K": 0.196}}, "dielectric_response": {"method": "Perturbation theory in r²SCAN+rVV10 by our DFT code, on one shifted k-point, with the ions' part from the harmonic modes at Γ. One soft mode can dominate that part in a cell.", "known_error": "These weren't checked against measurements, and defect levels in a quenched cell's gap can inflate them. In 99 chalcogenide cells the electronic constant was a median 6% above that of a method in VASP, and the static one 9%.", "electronic_dielectric_constant": 9.24, "static_dielectric_constant": 17.5, "mean_born_charges_e": {"As": 0.45, "Ge": 2.28, "S": -1.86, "Se": -1.54}}, "run_times": ["r²SCAN+rVV10 relaxation, perturbation theory with a field and Allen–Feldman sums in our DFT code (100 atoms): 780 s on 16 vCPUs (AMD EPYC)."]}